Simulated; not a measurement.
{"formula": "Sr2AuGe2Si", "space_group": "Fmmm", "property": "relaxed structure and formation energy", "method": {"name": "r²SCAN", "program": "our DFT code", "known_error": "On alloys and other crystals with few anions or none in our tests, it missed measured formation enthalpies by 0.05 eV per atom and volumes by 1.5% on average. Its competing phases and elements may have used any of our builds. Put on one zero, their energies agreed within 0.13 meV per atom in nine of ten, but about one magnetic run in fifty ended in another state."}, "notes": ["A learned potential took the relaxation's first steps, and DFT finished it. No distortion of lower symmetry was looked for, except any that an order of spins or orbitals brings, so the crystal may be unstable against one.", "The values with spin–orbit coupling rest on a further run, with no atom moved. All the others leave it out. In our tests on six compounds, our DFT code and VASP differed by 0.01 eV per atom on average in the coupling's effect on the formation energy.", "The hull is built from a list of measured and predicted phases of these elements, in the same method. Most of those were relaxed by a learned potential and then loosely by DFT, which in a few left the potential's cell as it was.", "In our tests the cohesive energies of 22 transition metals missed by 0.4 eV per atom on average, and a compound carries its elements' errors in proportion.", "The states at the Fermi level are averaged over about 0.1 eV.", "A label such as Sr1 counts that element's sites, in the structure's order.", "The formation energy is relative to fcc Sr (ferromagnetic in r²SCAN, unlike the real metal; the moments lower that metal by about 8 meV per Sr atom), fcc Au, diamond Ge and diamond Si.", "Our list of phases has no other structure of this formula, so none was compared."], "structure": {"cell": {"a": 8.534, "b": 9.311, "c": 14.8}, "sites": [["Sr", "8f", 0.25, 0.25, 0.25], ["Sr", "8h", 0, 0.2501, 0], ["Au", "8i", 0, 0, 0.328], ["Ge", "16n", 0.2454, 0, 0.0835], ["Si", "8i", 0, 0, 0.1646]], "relaxed_in": "r²SCAN", "before_relaxation": {"source": "a calculated one from the Open Quantum Materials Database", "space_group": "Fmmm", "cell": {"a": 8.612, "b": 9.313, "c": 14.937}, "sites": [["Sr", "8f", 0.25, 0.25, 0.25], ["Sr", "8h", 0, 0.2491, 0], ["Au", "8i", 0, 0, 0.3287], ["Ge", "16n", 0.2448, 0, 0.0837], ["Si", "8i", 0, 0, 0.1654]]}}, "values": {"formation_energy_eV_per_atom": -0.71, "energy_above_hull_meV_per_atom": 2, "cohesive_energy_eV_per_atom": 3.95, "band_gap_eV": 0.0, "states_at_fermi_level_per_eV_per_atom": 0.13, "unenhanced_sommerfeld_coefficient_mJ_per_K2_per_mol_of_atoms": 0.32, "density_g_per_cm3": 6.16, "volume_Å3_per_atom": 24.5, "magnetic_order": "none", "formation_energy_with_spin_orbit_eV_per_atom": -0.72, "band_gap_with_spin_orbit_eV": 0.0, "states_at_fermi_level_with_spin_orbit_per_eV_per_atom": 0.14, "dimensions_of_bonding": 3, "is_polar": false, "nearest_neighbours_Å": {"Ge–Si": 2.41, "Au–Si": 2.42, "Sr–Au": 3.36, "Sr–Ge": 3.37}, "neighbours": {"Sr1": "4 Au at 3.36 Å, 4 Ge at 3.39 Å and 4 Si at 3.40 Å", "Sr2": "8 Ge (4 at 3.37 and 4 at 3.42 Å), 2 Si at 3.37 Å and 2 Au at 3.45 Å", "Au": "1 Si at 2.42 Å, 2 Ge at 2.54 Å and 6 Sr (4 at 3.36 and 2 at 3.45 Å)", "Ge": "1 Si at 2.41 Å, 1 Ge at 2.47 Å, 1 Au at 2.54 Å and 6 Sr (2 at 3.37, 2 at 3.39 and 2 at 3.42 Å)", "Si": "2 Ge at 2.41 Å, 1 Au at 2.42 Å and 6 Sr (2 at 3.37 and 4 at 3.40 Å)"}, "lowest_mixture_of_other_formulas": [{"formula": "Sr2AuGe3", "space_group": "Fmmm", "share_of_atoms": 0.667, "formation_energy_eV_per_atom": -0.722, "structure_is_from": "OQMD"}, {"formula": "Sr2AuSi3", "space_group": "Fmmm", "share_of_atoms": 0.333, "formation_energy_eV_per_atom": -0.692, "structure_is_from": "OQMD"}], "energy_above_that_mixture_meV_per_atom": 2}, "notes_on_the_results": {"notes": ["No moments survive from a start with parallel spins.", "Its electrons could fill whole bands, but these overlap the next by at least 0.96 eV."]}, "run_times": {"relaxation_and_ground_state": ["The learned potential PET-MAD, first guess at the structure, which DFT may not use (12 atoms): 13 s on 4 vCPUs (AMD EPYC).", "Our DFT code, r²SCAN single point, 4 runs (12 atoms): from 14 s (128 k-points, light settings) to 37 s (288 k-points) on 4 vCPUs (AMD EPYC), summing to 94 s.", "Our DFT code, r²SCAN relaxation (12 atoms, 147 k-points, 5 steps): 15 s on 16 vCPUs (AMD EPYC).", "Our DFT code, r²SCAN single point with band energies (12 atoms, 189 k-points, bands at 137 k-points): 20 s on 16 vCPUs (AMD EPYC).", "Our DFT code, r²SCAN single point with density of states (12 atoms, 75 k-points, 600-point k-mesh for the density of states): 14 s on 16 vCPUs (AMD EPYC).", "Our DFT code, r²SCAN+SOC single point with density of states (12 atoms, 75 k-points, 600-point k-mesh for the density of states): 37 s on 16 vCPUs (AMD EPYC).", "Together these used 30 vCPU-minutes."]}}